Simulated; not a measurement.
{"formula": "ScI3", "space_group": "R-3", "property": "one free layer's structure and bands, and the energy to peel it off the crystal", "method": {"name": "r²SCAN+rVV10, with HSE06 for the gap that is marked so", "program": "dft", "known_error": "In our tests its exfoliation energies lay within the wide scatter of measurements for three crystals and 35% under the one measurement for a fourth, the gaps of 11 monolayers were on average a fifth narrower than tunnelling spectra give on a substrate (which itself narrows them), and the ionisation energies of three dichalcogenides were within 0.15 eV of the usual values on a substrate, so that with the narrow gaps their affinities came out 0.4 to 0.6 eV too large, while wide-gap BN's ionisation energy was 1.5 eV too small. Those tests were all without HSE06."}, "notes": ["The layer's other figures leave out spin–orbit coupling.", "The shortest contact between the crystal's layers is I–I.", "The layer was relaxed with about 14 Å of vacuum between its images, keeping its symmetry, and wasn't tested for distortions or unstable vibrations. Its cell is converged to about 0.3% by its stress, with any steps made between relaxations in fixed cells.", "The space group and the ground state are the bulk crystal's, as are the sizes of the errors in the later notes, though their warnings about the method hold for the layer too.", "The remaining notes are on the crystal's structure and ground state.", "The gap of a halide in r²SCAN+rVV10 is typically 25 to 35% too narrow, by our tests.", "With spin–orbit coupling a gap in r²SCAN+rVV10 is usually too narrow, so it needn't be nearer the real one than the gap without."], "caution": "Some of these results are doubtful; see the notes after them.", "structure": {"free_layer": {"layer_group_in_its_standard_setting": "p-31m", "cell": {"a": 7.197, "b": 7.197, "gamma": 120.0}, "columns": ["element", "x", "y", "height_Å"], "atoms": [["Sc", 0.3333, 0.6667, 0.0], ["Sc", 0.6667, 0.3333, 0.0], ["I", 0.0, 0.348, -1.673], ["I", 0.348, 0.0, -1.673], ["I", 0.652, 0.652, -1.673], ["I", 0.0, 0.652, 1.673], ["I", 0.348, 0.348, 1.673], ["I", 0.652, 0.0, 1.673]], "relaxed_in": "r²SCAN+rVV10"}, "bulk_crystal": {"cell": {"a": 7.173, "c": 20.402}, "sites": [["Sc", "6c", 0, 0, 0.1664], ["I", "18f", 0.0007, 0.3459, 0.4182]], "relaxed_in": "r²SCAN+rVV10", "starting_structure": "a calculated one from the Materials Cloud three-dimensional crystals database, as copied in the data set Massive Atomic Diversity"}}, "values": {"exfoliation_energy_meV_per_Å2": 12.6, "exfoliation_energy_meV_per_atom": 70, "layer_band_gap_eV": 2.46, "layer_gap_is_direct": false, "layer_least_direct_gap_eV": 2.63, "layer_valence_top_at": "Γ", "layer_conduction_bottom_at": "M", "layer_band_gap_hse06_eV": 3.18, "layer_band_gap_with_spin_orbit_eV": 2.1, "layer_ionisation_energy_eV": 6.52, "layer_electron_affinity_eV": 4.06, "layer_magnetic_order": "none", "layer_thickness_between_outermost_nuclei_Å": 3.35, "layer_strain_when_freed_percent": 0.3, "layer_spacing_in_the_crystal_Å": 6.8, "shortest_contact_between_layers_Å": 4.18}, "ground_state": {"method": "r²SCAN+rVV10", "program": "dft", "energy_above_hull_meV_per_atom": 0, "magnetic_order": "none"}, "notes_on_the_results": {"notes": ["Where the edges lie is less sure than the gap, since other valleys may come close.", "In HSE06, by the DFT code, at the same positions and without spin–orbit coupling, the layer's gap is 3.18 eV, indirect by 0.20 eV. The crystal's gap in HSE06 is 3.04 eV.", "In the DFT code's r²SCAN+rVV10, the layer's gap is 2.10 eV with spin–orbit coupling and 2.46 eV without."]}, "run_times": {"this_property": ["r²SCAN+rVV10 single point, 9 runs (8 atoms): from 7 s to 19 s (both of those: 4×4×4 k-mesh) on 4 vCPUs (AMD EPYC), summing to 99 s.", "r²SCAN+rVV10 relaxation in a fixed cell, 3 runs (8 atoms, 16 k-points, cell with vacuum): from 13 s (3 steps) to 21 s (4 steps) on 4 vCPUs (AMD EPYC), summing to 49 s.", "r²SCAN+rVV10 single point with band energies, 4 runs (8 atoms, cell with vacuum): from 9 s (12 k-points, bands at 28 k-points) to 12 s (16 k-points, bands at 29 k-points) on 16 vCPUs (AMD EPYC), summing to 42 s.", "HSE06 single point with band energies, 2 runs (8 atoms): 28 s (50 k-points, bands at 3 k-points) and 44 s (12 k-points, bands at 6 k-points, cell with vacuum) on 16 vCPUs (AMD EPYC).", "r²SCAN+rVV10+SOC single point with band energies, 2 runs (8 atoms, 12 k-points, cell with vacuum): 22 s (bands at 8 k-points) and 30 s (with a search for the band edges over many further k-points) on 16 vCPUs (AMD EPYC).", "Together these used 54 vCPU-minutes."]}}